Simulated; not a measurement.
{"formula": "SrLa3MgAlO8", "space_group": "Amm2", "property": "surface energy and band edges", "of": {"face": "(1 1 1)", "terminations": ["MgAlO2, with 2 O at 0.62 Å and SrLa at 1.32 Å beneath it as cut", "2 O, with 2 La at 0.69 Å beneath it as cut"]}, "method": {"name": "r²SCAN on a slab", "program": "dft"}, "notes": ["The cut breaks 17.9 La–O (2.58 to 2.75 Å), 6.0 Sr–O (2.65 to 2.73 Å), 4.0 Al–O (1.85 to 2.14 Å) and 4.0 Mg–O (1.98 to 2.13 Å) bonds per nm², for the two new faces together.", "The slab's two sides differ, so its energy and stress are their means, and any pair of numbers is in the order of the terminations.", "The slab is bare and stoichiometric. A learned potential (PET-OMat) chose its cut.", "The remaining notes are on the crystal's structure and ground state.", "The gap in r²SCAN is typically 20 to 30% too narrow, by our tests."], "caution": "Some of these results are doubtful; see the notes after them.", "structure": {"cell": {"a": 5.396, "b": 5.415, "c": 12.601}, "sites": [["Sr", "2a", 0, 0, 0], ["La", "2a", 0, 0, 0.2799], ["La", "2b", 0.5, 0, 0.5041], ["La", "2b", 0.5, 0, 0.7825], ["Mg", "2b", 0.5, 0, 0.1374], ["Al", "2a", 0, 0, 0.6434], ["O", "2a", 0, 0, 0.4734], ["O", "2a", 0, 0, 0.8037], ["O", "2b", 0.5, 0, 0.3171], ["O", "2b", 0.5, 0, 0.968], ["O", "8f", 0.2435, 0.2397, 0.6443]], "relaxed_in": "r²SCAN", "starting_structure": "a calculated one from the Materials Project", "slab": {"atoms": 70, "thickness_A": 18.3, "surface_cell": {"a": 6.86, "b": 7.64, "gamma": 73.8}}}, "values": {"mean_surface_energy_J_per_m2": null, "ionisation_energy_eV": null, "electron_affinity_eV": null}, "ground_state": {"method": "r²SCAN", "program": "dft", "energy_above_hull_meV_per_atom": 5, "magnetic_order": "none"}, "notes_on_the_results": {"notes": ["As cut, the slab has an electric field inside, from a polar cut or from charge that passes between its sides, and it wasn't relaxed. Another termination of this face needn't have one. Such a field tilts a slab's levels, and makes its energy depend on its thickness. So its figures are unreliable, and none is given as a value."], "on_the_method": {"known_error": "None applies, since it gives no value."}}, "run_times": {"this_property": ["The learned potential PET-OMat, first guess at the structure, which DFT may not use (14 atoms): 14 s on 4 vCPUs (AMD EPYC).", "The learned potential PET-OMat, screening and relaxations of candidate slabs, 5 runs (at most 128 atoms): from 75 s (1 face) to 9.3 min (14 faces) on 16 vCPUs, summing to 17 min.", "r²SCAN single point, 9 runs: from 17 s (14 atoms, 4×4×4 k-mesh) to 4.0 min (84 atoms, 6 k-points, cell with vacuum) on 4 vCPUs (Intel Xeon), summing to 8.2 min.", "r²SCAN single point, 18 runs: from 23 s (84 atoms, 2 k-points, cell with vacuum) to 9.6 min (140 atoms, 48 k-points, cell with vacuum) on 16 vCPUs (Intel Xeon), summing to 42 min.", "r²SCAN relaxation in a fixed cell, 4 runs (cell with vacuum): from 18 s (28 atoms, 9 k-points, 7 steps) to 4.1 min (126 atoms, 6 k-points, 6 steps) on 16 vCPUs, summing to 5.8 min.", "r²SCAN single point with band energies, 2 runs (cell with vacuum): 80 s (42 atoms, 12 k-points, bands at 29 k-points) and 4.9 min (126 atoms, 6 k-points, bands at 14 k-points) on 16 vCPUs (Intel Xeon).", "r²SCAN single point with band energies (14 atoms, 36 k-points, bands at 1 k-point): 12 s on 4 vCPUs (Intel Xeon).", "HSE06 single point with band energies (14 atoms, 36 k-points, bands at 1 k-point): 19 s on 16 vCPUs (Intel Xeon).", "HSE06 single point, 2 runs (cell with vacuum): 62 s (28 atoms, 6 k-points) and 2.5 min (84 atoms, 2 k-points) on 16 vCPUs (Intel Xeon).", "Together these used 21 vCPU-hours.", "These runs were for 7 cuts of its faces together."]}}